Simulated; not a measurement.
{"material": "amorphous Si₈₅Ca₁₅ oxide", "nominal_atomic_percent": {"Ca": 5.26, "O": 64.91, "Si": 29.82}, "how_its_cells_were_made": "The learned potential PET-MAD-S 1.6 cooled 6 melts of about 101 atoms (starting temperature 4000 to 4400 K) at 88 to 97 K/ps, with its pressure corrected to DFT's, to 45% of their starting temperature, and then to 300 K in a few ps. VASP, in r²SCAN+rVV10 without spin, then relaxed each glass's atoms and volume at 0 K. Springs kept the hot anions from pairing. So fast a quench leaves more disorder than a real glass has, and the composition may really crystallise or unmix.", "cell": "Number 5 of 6. One cell's values scatter about the glass's.", "atoms_in_the_cell": {"Ca": 5, "O": 65, "Si": 30}, "structure": {"method": "A learned potential's quench, last relaxed in r²SCAN+rVV10 by our DFT code.", "cubic_cell_side_angstrom": 11.473, "positions_angstrom": {"Ca": [[8.48, 4.58, 6.42], [0.06, 5.28, 7.25], [9.08, 11.41, 1.44], [4.54, 3.23, 6.19], [9.09, 3.5, 2.12]], "O": [[6.52, 4.88, 1.01], [3.36, 6.95, 10.34], [9.93, 6.27, 5.87], [5.1, 5.28, 3.35], [8.98, 10.47, 6.0], [10.61, 8.95, 1.6], [2.21, 11.18, 8.63], [10.37, 3.24, 6.59], [3.07, 8.59, 8.33], [4.81, 1.24, 6.86], [7.29, 7.01, 11.17], [9.26, 4.55, 4.04], [5.98, 8.87, 1.16], [9.61, 2.58, 9.68], [0.26, 0.94, 10.07], [1.27, 0.42, 3.14], [7.62, 10.49, 3.77], [9.59, 8.85, 4.04], [8.09, 9.5, 11.26], [10.16, 11.28, 3.61], [8.35, 1.48, 2.77], [5.79, 10.45, 5.82], [1.6, 5.66, 0.43], [9.39, 5.02, 8.48], [11.08, 2.36, 3.16], [0.81, 1.78, 7.69], [1.85, 3.8, 3.04], [3.37, 9.28, 1.55], [4.84, 10.53, 8.34], [6.72, 3.35, 3.07], [8.29, 7.91, 1.95], [4.51, 6.29, 8.16], [2.72, 4.21, 5.53], [10.44, 6.67, 3.1], [5.1, 10.33, 3.21], [4.69, 2.05, 10.89], [4.66, 7.81, 3.23], [4.49, 3.64, 8.62], [3.42, 9.97, 10.53], [11.15, 4.55, 10.37], [10.76, 6.77, 0.23], [3.93, 6.21, 1.29], [6.3, 5.07, 9.77], [10.11, 1.77, 0.67], [8.6, 4.63, 11.05], [9.36, 0.03, 10.55], [1.33, 8.52, 0.06], [3.51, 4.35, 10.88], [0.4, 5.2, 4.71], [8.85, 9.93, 8.56], [2.49, 2.21, 9.59], [9.82, 0.79, 7.58], [1.79, 6.23, 8.26], [4.5, 3.28, 1.74], [10.51, 9.07, 10.42], [11.42, 1.02, 5.46], [6.07, 1.06, 4.18], [7.18, 0.2, 7.61], [1.34, 2.15, 1.15], [11.19, 4.34, 1.49], [3.53, 0.85, 1.61], [2.62, 6.18, 3.68], [6.27, 4.6, 7.07], [6.11, 1.26, 1.51], [1.55, 10.97, 0.69]], "Si": [[11.22, 8.33, 0.19], [2.45, 9.67, 0.29], [0.66, 3.18, 2.2], [10.91, 1.79, 6.82], [7.16, 5.4, 11.07], [3.12, 5.81, 11.42], [4.67, 1.83, 1.01], [8.68, 11.13, 7.45], [5.67, 4.27, 2.24], [5.45, 4.99, 8.38], [3.39, 10.07, 8.9], [9.1, 10.31, 4.44], [5.6, 11.4, 7.18], [10.32, 5.68, 4.44], [7.39, 8.29, 0.65], [3.79, 3.06, 9.96], [9.75, 8.03, 2.68], [1.92, 0.72, 1.67], [3.1, 6.98, 8.7], [6.11, 10.9, 4.32], [10.28, 1.42, 10.6], [0.07, 5.34, 0.23], [4.79, 9.08, 2.26], [1.93, 4.83, 4.33], [1.47, 1.11, 8.99], [3.99, 6.39, 2.91], [11.36, 0.92, 3.88], [9.64, 4.21, 9.79], [6.82, 1.73, 2.92], [9.19, 9.95, 10.12]]}}, "density": {"method": "The volume that VASP's r²SCAN+rVV10 gave after the learned potential's quench.", "known_error": "It was 4% from the measured density (root mean square) in 45 oxide glasses and dense films.", "g_per_cm3": 2.29}, "thermal_conductivity": {"method": "Calculated by the harmonic theory of Allen and Feldman, in r²SCAN+rVV10 without spin, by our plane-wave PAW DFT code. That relaxed the cell's atoms again at its volume, to 0.003 eV/Å, and found its force constants by perturbation theory, at 500 eV and Γ. They were interpolated to 4×4×4 wavevectors, with the long-ranged forces of the Born charges. A mode's diffusivity sums its couplings to the others by the heat flux, and we gave that sum's delta function a Gaussian's standard deviation of 1.4 meV, which is four spacings of the lower half of the modes. The modes have Bose–Einstein statistics, and the structure is frozen at every temperature. Anharmonicity, the long free paths of sound waves, any electrons' heat and a film's interfaces are left out.", "known_error": "It usually reads low, and it failed its check on films. For about 55 bulk oxide glasses at room temperature, it gave a median 0.8 of the measured value, and 0.65 to 1.1 for eight in ten. About a quarter of those were measured as diffusivities, which we multiplied by our own heat capacities. For 19 oxide and nitride films the median was 0.8 too, but that range was 0.5 to 1.6, and it predicted the changes between one laboratory's films no better than assuming none. In–Zn and In–Ga–Zn oxides read 0.45 to 0.75, and no oxide of Hf or Zr could be checked. Other temperatures are nearly unchecked, and the cold values can be much lower still, as Si₃N₄'s was at 100 K.", "at_300_k_w_per_m_k": 0.874, "along_x_y_and_z_at_300_k_w_per_m_k": [0.941, 0.896, 0.783], "by_temperature_w_per_m_k": {"100 K": 0.439, "150 K": 0.609, "200 K": 0.727, "250 K": 0.811, "300 K": 0.874, "400 K": 0.96, "500 K": 1.01, "600 K": 1.05}}, "dielectric_response": {"method": "Perturbation theory in r²SCAN+rVV10 by our DFT code, on a shifted 2×2×2 mesh, with the ions' part from the harmonic modes at Γ. One soft mode can dominate that part in a cell.", "known_error": "These weren't themselves checked against measurements. In 356 oxide cells both constants were a median 2% above those of a method in VASP, whose static constant erred by about 25% against measured oxides. That one was 1.6 to 1.8 times too high for five of nine films with much La or Zr, and only 0.4 to 0.6 of the four highest measured constants, those of Nb₂O₅, SrTa₂O₆, LaLuO₃ and a bismuth borate.", "electronic_dielectric_constant": 2.23, "static_dielectric_constant": 4.62, "mean_born_charges_e": {"Ca": 2.28, "O": -1.65, "Si": 3.2}}, "run_times": ["r²SCAN+rVV10 relaxation, perturbation theory with a field and Allen–Feldman sums in our DFT code (100 atoms): 450 s on 16 vCPUs (AMD EPYC)."]}